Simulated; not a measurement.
{"formula": "Ba2MgB6O12", "space_group": "R-3", "property": "point defect", "of": {"defect": "La on Ba's site"}, "method": {"name": "DD-RSH-CAM supercell at one k-point, with the atoms held where r²SCAN left them after a search in PBEsol, and corrected for its size", "program": "VASP 6.6.1, with our DFT code for the band gap and the permittivities, and pydefect 0.10.1 for the correction", "known_error": "Seventeen donors' levels were 0.19 eV from measured ones on average, but the six deeper than 0.1 eV were 0.4 off and the worst 1.7."}, "notes": ["Charges from +1 to −3 were calculated, in a supercell of 84 atoms whose images lie 9.9 Å apart. There, at one mean-value k-point, away from Γ, VASP relaxed 19 defect structures with PBEsol, and then, with r²SCAN, the best at each charge that the defect held. A relaxation stops, often at its first step in the second functional, once it is predicted to gain under 4 meV more in the first or 8 meV in the second, and that gain is counted. One that runs out of steps may have up to 50 meV left. The size correction (after Kumagai and Oba) uses a static permittivity of 6.5 to 7.8 by axis.", "Where La has a partly filled d or f shell, its levels are less sure, since its structures and spins come from semilocal functionals, and a hybrid too can misplace such a shell.", "This La has its usual valence at a charge of +1, so at −1 and −3 the last electrons may be trapped on the host's atoms beside it. Only the nearest neighbours are listed, so longer bonds may be left out.", "The remaining notes are on the crystal's structure and ground state.", "The gap in r²SCAN is typically 20 to 30% too narrow, by our tests."], "caution": "Some of these results are doubtful; see the notes after them.", "values": {"host_band_gap_eV": 9.47, "stable_charges": [1, -1, -3], "transition_levels": [{"charges": "+1/-1", "above_valence_band_eV": 7.29, "below_conduction_band_eV": 2.18}, {"charges": "-1/-3", "above_valence_band_eV": 8.03, "below_conduction_band_eV": 1.44}]}, "structure": {"cell": {"a": 7.079, "c": 16.611}, "sites": [["Ba", "6c", 0, 0, 0.2114], ["Mg", "3a", 0, 0, 0], ["B", "18f", 0.0563, 0.2245, 0.5885], ["O", "18f", 0.005, 0.7674, 0.0794], ["O", "18f", 0.0534, 0.2153, 0.4113]], "relaxed_in": "r²SCAN", "starting_structure": "a measured one from the Crystallography Open Database"}, "ground_state": {"method": "r²SCAN", "program": "our DFT code", "energy_above_hull_meV_per_atom": 0, "magnetic_order": "none"}, "notes_on_the_results": {"notes": ["VASP then ran DD-RSH-CAM on five of the defect's structures and on the perfect cell, with the atoms held. Those are the states that were stable in r²SCAN or might become so, with any other spin that lay lowest in PBEsol but that neither of the two could hold, and the hybrid hasn't tested any other charge. The valence-band top is the perfect cell's highest level, moved by r²SCAN's step from its k-point to the true top, and the gap of 9.5 eV is DD-RSH-CAM's by our DFT code. DD-RSH-CAM's share of exact exchange falls from 100% at short range to 35% at long range, which is the inverse of the crystal's electronic permittivity, and is half way between at 0.3 Å.", "As the Fermi level rises through the gap, the defect's charge goes from +1 to −1, then −3. (+1/−1) lies 7.29 eV above the valence-band top and 2.18 eV below the conduction-band bottom. It takes more than one electron at once (negative U), and there the charge 0 lies 0.50 eV higher. (−1/−3) lies 8.03 eV above the valence-band top and 1.44 eV below the conduction-band bottom. It takes more than one electron at once (negative U), and there the charge −2 lies 0.79 eV higher.", "Counting from the valence-band top, the study from r²SCAN's energies, in HSE06's gap of 7.2 eV, has (+1/−1) at 5.45 eV; (−1/−3) at 6.20 eV. That puts (+1/−1) 1.75 eV and (−1/−3) 1.00 eV below HSE06's conduction-band bottom.", "At a charge of +1, it has 9 O at 2.47 to 2.86 Å and 3 B at 3.24 Å, where Ba had 9 O at 2.75 to 2.89 Å and 3 B at 3.29 Å. At a charge of −1, it has 8 O at 2.27 to 3.07 Å and 3 B at 2.73 to 3.45 Å, where Ba had 9 O at 2.75 to 2.89 Å and 3 B at 3.29 Å (of which 1 O is now 3.12 Å away), and lies 0.3 Å off the site, and 2 B atoms have moved 0.7 Å off their sites. At a charge of −3, it has 8 O at 2.32 to 3.07 Å and 3 B at 2.86 to 3.46 Å, where Ba had 9 O at 2.75 to 2.89 Å and 3 B at 3.29 Å (of which 1 O is now 3.12 Å away), and lies 0.3 Å off the site, and 4 B atoms have moved 0.7 to 0.8 Å off their sites.", "In the study in r²SCAN, the last electron at a charge of −3 is bound hardly more deeply, if at all, than one that traps itself in the perfect crystal, which gains 1.02 eV with its self-interaction avoided. So it may belong or pass to the host, and that charge may not be stable. In our tests on nine oxides of Zn, Cd or main-group metals, DD-RSH-CAM's gap was always wider than the measured one, by 0.7 eV on average. So this gap may be too wide, and levels may lie nearer one edge or both than is given."]}, "run_times": {"this_property": ["Our DFT code, r²SCAN DFPT permittivity and Born charges with their ground state (21 atoms, 50 k-points, further k-points of its own for the field's response): 9 s on 16 vCPUs (AMD EPYC).", "Our DFT code, RPA@r²SCAN dielectric matrix at one q-point with its ground state (21 atoms, 4 k-points, 1,002 empty bands, 150 eV screening cutoff): 28 s on 16 vCPUs (Intel Xeon).", "Our DFT code, DD-RSH-CAM single point (21 atoms, 3×3×3 k-mesh): 28 s on 16 vCPUs (Intel Xeon).", "Our DFT code, DD-RSH-CAM's screened stand-in single point with band energies (21 atoms, 3×3×3 k-mesh, bands at 2 k-points): 33 s on 16 vCPUs (AMD EPYC).", "Our DFT code, r²SCAN single point (21 atoms, 50 k-points): 8 s on 4 vCPUs (AMD EPYC).", "Our DFT code, HSE06 single point with band energies (21 atoms, 3×3×3 k-mesh, bands at 2 k-points): 46 s on 16 vCPUs (AMD EPYC).", "Our DFT code, r²SCAN single point with band energies (21 atoms, 80 k-points, bands at 4 k-points): 15 s on 4 vCPUs (AMD EPYC).", "Our DFT code, r²SCAN DFPT Γ-point phonons, permittivity and Born charges with their ground state (21 atoms, 50 k-points, further k-points of its own for the field's response): 28 s on 16 vCPUs (AMD EPYC).", "pydefect, finite-size charge corrections, 24 runs: 2 to 3 s each on 4 vCPUs, summing to 54 s.", "Its runs, timed or not, include those on the perfect crystal, and the semilocal search for the defect's structures."]}}